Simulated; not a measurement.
{"formula": "Li2Sb", "space_group": "P-62c", "property": "Seebeck coefficient against doping and temperature", "of": {"carriers": "electrons"}, "method": {"name": "Boltzmann equation at a constant relaxation time, on r²SCAN's bands with spin–orbit coupling", "program": "The DFT code and BoltzTraP2 26.3.1", "known_error": "In our tests on six undoped semimetals at 300 K, it had the wrong sign in four, and missed the measured coefficients by 9 to 177 μV/K. In later tests with the DFT code on ScAs and WSi₂, whose bands overlap by over 1 eV, it had the right signs, and missed their small coefficients by up to 7 μV/K. Our only test on a doped crystal whose bands overlap by over 0.1 eV in r²SCAN was Cu₃SbSe₄, which is really a semiconductor, and there it missed measured coefficients by up to 340 μV/K."}, "notes": ["Each mass is that of one parabolic band with as many electrons and the same conductivity or Seebeck coefficient. Those are of the electrons alone, and count the undoped crystal's own among them. The Seebeck mass is null where no such band was found.", "While one sign of carrier conducts, the coefficient depends on how the relaxation time changes with energy, and not on its length. The second set of values has scattering in proportion to the density of states, which in doped crystals missed measurements by more, nearly always falling short, and sometimes had the wrong sign. Among undoped semimetals it had the measured sign in CoSi, NbP, NbAs, TaAs and ScAs, but on r²SCAN's bands not in Fe₂VAl.", "Doping only moves the Fermi level in the static crystal's bands, which is crude at 10²¹ per cm³. Phonon drag and polarons are left out, and whether the crystal can be so doped or so heated isn't calculated."], "caution": "Some of these results are doubtful; see the notes after them.", "structure": {"cell": {"a": 7.941, "c": 6.521}, "sites": [["Li", "6g", 0.2915, 0, 0], ["Li", "6h", 0.0091, 0.6357, 0.25], ["Sb", "2b", 0, 0, 0.25], ["Sb", "4f", "1/3", "2/3", 0.5223]], "relaxed_in": "r²SCAN", "starting_structure": "a measured one from the Crystallography Open Database"}, "values": {"net_doping_per_cm3": [1e+18, 1e+19, 1e+20, 1e+21], "seebeck_coefficient_microvolt_per_K": {"300 K": [9, 9, 6, -15], "600 K": [0, 0, -1, -27], "900 K": [-11, -12, -13, -38]}, "seebeck_coefficient_with_scattering_by_density_of_states_microvolt_per_K": {"300 K": [-30, -32, -44, -10], "600 K": [-43, -43, -47, -31], "900 K": [-50, -50, -52, -55]}, "seebeck_coefficient_by_axis_microvolt_per_K": {"a": {"300 K": [37, 37, 40, 53], "600 K": [71, 71, 74, 73], "900 K": [97, 97, 99, 91]}, "c": {"300 K": [8, 8, 5, -16], "600 K": [-2, -2, -2, -28], "900 K": [-14, -15, -16, -40]}}, "conductivity_over_relaxation_time_1e18_per_ohm_m_s": {"300 K": [170, 170, 160, 160], "600 K": [170, 170, 170, 180], "900 K": [180, 180, 180, 200]}, "conductivity_over_relaxation_time_by_axis_1e18_per_ohm_m_s": {"a": {"300 K": [7.1, 7.1, 6.8, 2.0], "600 K": [6.8, 6.7, 6.4, 2.9], "900 K": [6.9, 6.8, 6.5, 3.6]}, "c": {"300 K": [480, 480, 480, 480], "600 K": [500, 500, 500, 540], "900 K": [520, 520, 520, 600]}}, "undoped_seebeck_coefficient_microvolt_per_K": {"300 K": 9, "600 K": 0, "900 K": -11}, "undoped_seebeck_coefficient_with_scattering_by_density_of_states_microvolt_per_K": {"300 K": -30, "600 K": -43, "900 K": -50}, "undoped_seebeck_coefficient_by_axis_microvolt_per_K": {"a": {"300 K": 37, "600 K": 71, "900 K": 97}, "c": {"300 K": 8, "600 K": -2, "900 K": -14}}, "undoped_conductivity_over_relaxation_time_1e18_per_ohm_m_s": {"300 K": 170, "600 K": 170, "900 K": 180}, "undoped_conductivity_over_relaxation_time_by_axis_1e18_per_ohm_m_s": {"a": {"300 K": 7.1, "600 K": 6.8, "900 K": 6.9}, "c": {"300 K": 480, "600 K": 500, "900 K": 520}}, "undoped_carriers_of_each_sign_per_cm3": {"300 K": 8.6e+20, "600 K": 8.7e+20, "900 K": 9.2e+20}, "fermi_level_above_the_conduction_band_bottom_eV": {"300 K": [0.66, 0.66, 0.67, 0.8], "600 K": [0.67, 0.67, 0.68, 0.81], "900 K": [0.67, 0.68, 0.69, 0.82]}, "conductivity_mass_in_electron_masses": {"300 K": [0.17, 0.17, 0.17, 0.19], "600 K": [0.16, 0.16, 0.16, 0.18], "900 K": [0.16, 0.17, 0.17, 0.18]}, "seebeck_mass_in_electron_masses": {"300 K": [null, null, null, 0.63], "600 K": [0.19, 0.19, 0.2, 0.61], "900 K": [0.29, 0.29, 0.31, 0.61]}, "highest_power_factor_over_relaxation_time_1e10_W_per_m_K2_s": {"300 K": 3.8, "600 K": 13, "900 K": 30}, "doping_at_that_power_factor_per_cm3": {"300 K": 1e+21, "600 K": 1e+21, "900 K": 1e+21}, "seebeck_coefficient_at_that_power_factor_microvolt_per_K": {"300 K": -15, "600 K": -27, "900 K": -38}, "overlap_of_these_bands_eV": 0.82}, "ground_state": {"method": "r²SCAN", "program": "dft", "energy_above_hull_meV_per_atom": 0, "magnetic_order": "none"}, "notes_on_the_results": {"notes": ["The undoped crystal's own electrons and holes change the coefficient by 10 μV/K or more up to 10²¹ per cm³ at 300 K, up to 10²⁰ at 600 K and up to 10²⁰ at 900 K, and the second set's often at heavier doping and lower temperature too. Those values, of which some even have their sign reversed, hang on the overlap, and on giving electrons and holes the same relaxation time. r²SCAN can close a real gap. HSE06 gives these bands no gap.", "The bands have an overlap of 0.82 eV, against an overlap of 0.77 eV without spin–orbit coupling. A narrow gap or an overlap can change much with the method, and these results with it.", "Within 0.3 eV of their bottom, the conduction bands have minima at H (2 valleys). Valleys with a barrier of under 15 meV between them count as one.", "BoltzTraP2 interpolated the bands from 579 k-points that symmetry leaves distinct, and misses further points in and around the overlap by about 7 meV.", "If the real crystal has a gap, even HSE06 may leave it too narrow or closed, since the structure was relaxed without one, which can move the bonds that set it.", "The undoped values hang on the overlap, and the coefficient above all on the assumption that electrons and holes have the same relaxation time. At 300 K the two sets disagree even in its sign, so the bands alone don't settle it.", "The values without an axis are for grains of all orientations side by side. It can conduct under 5% as well in the plane of a and b as it does at best, so the coefficient there is of little use, and a few carriers of the other sign can set it.", "The highest power factor is sought among the dopings of 10¹⁷ to 10²¹ per cm³ that give the coefficient the carriers' own sign, and leave the Fermi level within 0.5 eV of the overlap. At 300, 600 and 900 K it is still rising at one of those limits. At 300, 600 and 900 K its coefficient is under 100 μV/K in size, so the carriers' own conduction of heat would leave a poor thermoelectric."]}, "run_times": {"this_property": ["r²SCAN+SOC single point with band energies, 4 runs (18 atoms, 189 k-points): from 15 s (bands at 20 k-points) to 7.5 min (bands at 240 k-points) on 16 vCPUs, summing to 12 min.", "BoltzTraP2, band interpolation and Boltzmann transport (18 atoms, 24 bands, 579 irreducible k-points): 16 s on 4 vCPUs (AMD EPYC).", "BoltzTraP2, band interpolation and search for valleys (18 atoms, 24 bands, 579 irreducible k-points): 9 s on 4 vCPUs (AMD EPYC).", "Together these used 3.1 vCPU-hours."]}}